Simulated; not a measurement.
{"formula": "Cu3NbSe4", "space_group": "P-43m", "property": "an insulator's quasiparticle gap, as photoemission measures it", "method": {"name": "G₀W₀, starting from the crystal as relaxed in r²SCAN", "program": "dft", "settings": {"start": "r²SCAN"}, "as_run": ["G₀W₀ from r²SCAN, by the DFT code, on the structure that r²SCAN relaxed in the DFT code, with the screening's full dependence on frequency and without spin–orbit coupling or phonons."], "by_quantity": ["band gap, least direct gap: G₀W₀ from r²SCAN"], "in_general": "One step of many-body perturbation theory corrects a starting functional's band edges for screened exchange and correlation. Excitons, phonons and spin–orbit coupling, which usually lower absorption edges, are left out. Started from r²SCAN it averaged 0.1 eV above 24 simple solids' measured gaps, and started from HSE06 0.3, scattering by 0.2. Those tests extrapolated the basis, where this calculation takes the DFT code's correction for it, and their errors needn't hold where compact d or f levels form a band edge. The DFT code calculates the quasiparticle levels. Our own scripts extrapolate them in k-points, apply the DFT code's correction for the incomplete basis, interpolate the corrections onto the crystal's denser bands, and for heavy atoms may estimate spin–orbit coupling from its effect in r²SCAN."}, "notes": ["G₀W₀ from r²SCAN, by the DFT code, on the structure that r²SCAN relaxed in the DFT code, with the screening's full dependence on frequency and without spin–orbit coupling or phonons."], "caution": "Some of these results are doubtful; see the notes after them.", "values": {"band_gap_by_G₀W₀_from_r²SCAN_in_eV": 2.32, "least_direct_gap_by_G₀W₀_from_r²SCAN_in_eV": 2.77, "excess_of_the_least_direct_gap_over_the_band_gap_by_G₀W₀_from_r²SCAN_in_eV": 0.45}, "structure": {"cell": {"a": 5.663}, "sites": [["Cu", "3c", 0, 0.5, 0.5], ["Nb", "1b", 0.5, 0.5, 0.5], ["Se", "4e", 0.2505, 0.2505, 0.2505]], "relaxed_in": "r²SCAN", "starting_structure": "a calculated one from the Materials Project"}, "notes_on_the_results": {"notes": ["Band gap by G₀W₀: 2.32 eV, indirect, from R to X. The least direct gap is 2.77 eV, at X.", "In r²SCAN, G₀W₀'s two edge states lie 1.54 eV apart. With bare exact exchange in place of r²SCAN's exchange and correlation they would lie 9.7 eV apart, so screening takes back 7.3 eV. The quasiparticles' weights Z are 0.72 at the top and 0.74 at the bottom.", "Convergence: 32 k-points, with the screening and the empty bands cut off at 100 eV, give an unconverged 2.20 eV between the final edge states. Extrapolating the mesh, from 16 and 32 points, changes that by 0.00 eV. The DFT code's own correction for the incomplete basis, taken from two further runs on that finer mesh, one without it and one with it and with the program's own choice of bands and screening cutoff, changes those states' separation by +0.12 eV. The numerical error is about ±0.25 eV, mostly from the basis. That error's share from the basis isn't measured for this crystal, but is taken as 40% of the correction, and at least 0.25 eV.", "The compact d levels of Cu converge very slowly with the basis in GW, so where they form a band edge, the gap rests on the DFT code's correction for that basis, and may be off by a few tenths of an eV. Spin–orbit coupling changes r²SCAN's gap by under 0.02 eV."], "on_the_method": {"caveats": ["The compact d levels of Cu converge very slowly with the basis in GW, so where they form a band edge, the gap rests on the DFT code's correction for that basis, and may be off by a few tenths of an eV.", "The numerical error is about ±0.25 eV, mostly from the basis. That error's share from the basis isn't measured for this crystal, but is taken as 40% of the correction, and at least 0.25 eV."], "uncertainty_of_the_calculation": {"band gap": "0.25 eV"}}}, "run_times": {"this_calculation": ["G₀W₀@r²SCAN quasiparticle energies with their ground state, 2 runs (8 atoms, 479 bands, 100 eV screening cutoff): 22 s (16 k-points) and 35 s (32 k-points) on 4 vCPUs (AMD EPYC).", "G₀W₀@r²SCAN quasiparticle energies without the basis correction, with their ground state (8 atoms, 32 k-points, 479 bands, 100 eV screening cutoff): 4.1 min on 4 vCPUs (Intel Xeon).", "G₀W₀@r²SCAN quasiparticle energies with the basis correction, with their ground state (8 atoms, 32 k-points, 328 bands, 101 eV screening cutoff): 4.0 min on 4 vCPUs (Intel Xeon).", "r²SCAN single point with band energies (8 atoms, 54 k-points, bands at 3 k-points): 7 s on 4 vCPUs (AMD EPYC).", "r²SCAN+SOC single point with band energies (8 atoms, 54 k-points, with a search for the band edges over many further k-points): 9 s on 16 vCPUs (AMD EPYC).", "Together these used 39 vCPU-minutes."]}}